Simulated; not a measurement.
{"formula": "MnNiRuZn", "space_group": "P4mm", "property": "relaxed structure and formation energy", "method": {"name": "r²SCAN", "program": "dft", "known_error": "On magnetic metals in our tests, it missed measured formation enthalpies by 0.08 eV per atom and volumes by 2% on average. Its competing phases and elements may have used any of our builds. Put on one zero, their energies agreed within 0.13 meV per atom in nine of ten, but about one magnetic run in fifty ended in another state."}, "notes": ["A learned potential took the relaxation's first steps, and DFT finished it. No distortion of lower symmetry was looked for, except any that an order of spins or orbitals brings, so the crystal may be unstable against one.", "The hull is built from a list of measured and predicted phases of these elements, in the same method. Most of those were relaxed by a learned potential and then loosely by DFT, which in a few left the potential's cell as it was.", "In our tests the cohesive energies of 22 transition metals missed by 0.4 eV per atom on average, and a compound carries its elements' errors in proportion.", "The states at the Fermi level are averaged over about 0.1 eV.", "Our list of phases has no other structure of this formula, so none was compared.", "r²SCAN can give a metal moments that are too large, or that the real one lacks, and can choose the wrong order."], "structure": {"cell": {"a": 2.93, "c": 5.877}, "sites": [["Mn", "1a", 0, 0, 0], ["Ni", "1b", 0.5, 0.5, 0.243], ["Ru", "1b", 0.5, 0.5, 0.7521], ["Zn", "1a", 0, 0, 0.4764]], "relaxed_in": "r²SCAN", "before_relaxation": {"source": "a calculated one from the Alexandria database", "space_group": "P4mm", "cell": {"a": 2.968, "c": 5.819}, "sites": [["Mn", "1a", 0, 0, 0], ["Ni", "1b", 0.5, 0.5, 0.2414], ["Ru", "1b", 0.5, 0.5, 0.7606], ["Zn", "1a", 0, 0, 0.4783]]}}, "values": {"formation_energy_eV_per_atom": -0.158, "energy_above_hull_meV_per_atom": 47, "cohesive_energy_eV_per_atom": 4.07, "band_gap_eV": 0.0, "states_at_fermi_level_per_eV_per_atom": 0.64, "unenhanced_sommerfeld_coefficient_mJ_per_K2_per_mol_of_atoms": 1.5, "density_g_per_cm3": 9.22, "volume_Å3_per_atom": 12.61, "magnetic_order": "ferromagnetic", "kind_of_order_is_decided_in_this_method": true, "net_moment_μB_per_formula_unit": 3.44, "dimensions_of_bonding": 3, "is_polar": true, "nearest_neighbours_Å": {"Ni–Zn": 2.48, "Mn–Ni": 2.52, "Mn–Ru": 2.53}, "neighbours": {"Mn": "4 Ni at 2.52 Å, 4 Ru at 2.53 Å, 1 Zn at 2.80 Å and 4 Mn at 2.93 Å", "Ni": "4 Zn at 2.48 Å, 4 Mn at 2.52 Å, 2 Ru at 2.89 and 2.99 Å and 4 Ni at 2.93 Å", "Ru": "4 Mn at 2.53 Å, 4 Zn at 2.63 Å, 2 Ni at 2.89 and 2.99 Å and 4 Ru at 2.93 Å", "Zn": "4 Ni at 2.48 Å, 4 Ru at 2.63 Å, 1 Mn at 2.80 Å and 4 Zn at 2.93 Å"}, "lowest_mixture_of_other_formulas": [{"formula": "MnNi", "space_group": "Pm-3m", "share_of_atoms": 0.5, "formation_energy_eV_per_atom": -0.292, "structure_is_from": "the Materials Project"}, {"formula": "RuZn3", "space_group": "I4/mmm", "share_of_atoms": 0.333, "formation_energy_eV_per_atom": -0.175, "structure_is_from": "the Materials Project"}, {"formula": "Ru", "share_of_atoms": 0.167}], "energy_above_that_mixture_meV_per_atom": 47}, "notes_on_the_results": {"notes": ["The formation energy is relative to antiferromagnetic δ-Mn (lower in r²SCAN than its usual form), ferromagnetic fcc Ni, hcp Ru and hcp Zn."]}, "run_times": {"relaxation_and_ground_state": ["The learned potential PET-OMat, first guess at the structure, which DFT may not use (4 atoms): 12 s on 4 vCPUs (AMD EPYC).", "r²SCAN single point (4 atoms, 192 k-points, spin-polarised): 19 s on 4 vCPUs (AMD EPYC).", "r²SCAN relaxation (4 atoms, 810 k-points, spin-polarised, 6 steps): 23 s on 4 vCPUs (AMD EPYC).", "r²SCAN relaxation, 3 runs (spin-polarised): from 9 s (8 atoms, 392 k-points, 5 steps) to 30 s (16 atoms, 224 k-points, 6 steps) on 16 vCPUs (AMD EPYC), summing to 57 s.", "r²SCAN single point, 10 runs (spin-polarised, light settings): from 8 s (4 atoms, 576 k-points) to 30 s (16 atoms, 150 k-points) on 4 vCPUs (AMD EPYC), summing to 2.6 min.", "r²SCAN single point, 2 runs (spin-polarised): 20 s (16 atoms, 192 k-points, light settings) and 37 s (8 atoms, 2,048 k-points) on 16 vCPUs (AMD EPYC).", "r²SCAN single point with band energies (4 atoms, 4,096 k-points, bands at 364 k-points, spin-polarised): 23 s on 16 vCPUs (AMD EPYC).", "Together these used 51 vCPU-minutes."]}}